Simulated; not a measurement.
{"formula": "CrV2O7", "space_group": "Pa-3", "property": "band gap and magnetic moments under pressure", "method": {"name": "r²SCAN+U (U = 1 eV on Cr and 1 eV on V), from cells of slightly less and more volume with the shape and atoms relaxed, at 0 K", "program": "dft", "known_error": "In our tests of r²SCAN on nine mostly stiff crystals without moments, the gap's dE/d ln V was on average 1.0 eV from the measured one and its dE/dP 7 meV per GPa, though a soft crystal's error per GPa can be many times that, and those tests say nothing of a magnet's slopes."}, "notes": ["The remaining notes are on the crystal's structure and ground state.", "r²SCAN+U can choose the wrong magnetic order, or give one to a crystal that really has none."], "caution": "Some of these results are doubtful; see the notes after them.", "structure": {"cell": {"a": 8.408}, "sites": [["Cr", "4a", 0, 0, 0], ["V", "8c", 0.3786, 0.3786, 0.3786], ["O", "4b", 0.5, 0.5, 0.5], ["O", "24d", 0.0647, 0.6872, 0.396]], "relaxed_in": "r²SCAN+U (U = 1 eV on Cr and 1 eV on V)", "starting_structure": "a calculated one from the Materials Project"}, "values": {"gap_slope_with_pressure_meV_per_GPa": 20.8, "gap_slope_with_log_volume_eV": -1.16, "least_direct_gap_slope_with_log_volume_eV": null, "log_moment_slope_with_log_volume": 0.61, "hydrostatic_bulk_modulus_GPa": 56.0}, "ground_state": {"method": "r²SCAN+U", "program": "dft", "energy_above_hull_meV_per_atom": 62, "band_gap_eV": 0.47, "magnetic_order": "ferromagnetic"}, "notes_on_the_results": {"notes": ["With 2% less and more volume (steps of 0.02 in ln V), and the shape and atoms relaxed, in the same magnetic order, the pressure changes by +1.01 and −1.23 GPa, which is a bulk modulus of 56.0 GPa.", "The r²SCAN+U gap changes by +22 meV when squeezed and by −24 meV when stretched, so dE/d ln V is −1.16 eV and dE/dP is 20.8 meV per GPa.", "The least direct gap changes by +13 meV when squeezed and by −22 meV when stretched. Those make no single slope. The squeezed side alone gives a dE/d ln V of −0.63 eV and the stretched side −1.12, and neither counts as a result.", "The integral of the spin density's size, which is 0.25 μB per atom, changes by −1.01% when squeezed and by +1.42% when stretched, so d ln m/d ln V is 0.61. The net moment doesn't change.", "Its elastic constants didn't settle whether the structure is mechanically stable, and these results are for it with its symmetry kept.", "The remaining notes are on the crystal's structure and ground state.", "In our tests on oxides of tetravalent or pentavalent Cr, so narrow a gap in r²SCAN with a U was typically a quarter of HSE06's. So it may be several times too narrow, though the only one that we could set against measurement was too wide."]}, "run_times": {"this_property": ["r²SCAN+U relaxation in a fixed cell, 3 runs (40 atoms, 5×5×5 k-mesh, spin-polarised): from 25 s (1 step) to 79 s (5 steps) on 16 vCPUs (AMD EPYC), summing to 2.8 min.", "r²SCAN+U single point with band energies, 3 runs (40 atoms, 5×5×5 k-mesh, bands at 10 k-points, spin-polarised): 25 to 35 s each on 16 vCPUs (AMD EPYC), summing to 90 s.", "Together these used 69 vCPU-minutes."]}}